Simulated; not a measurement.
{"formula": "CdNpVO6", "space_group": "C2/c", "property": "refractive index and optical absorption", "method": {"name": "r²SCAN by independent particles, moved to HSE06's gap, without excitons, local fields, phonons or spin–orbit coupling", "program": "dft", "known_error": "We have no test on magnets, and in our tests on 54 other crystals with direct gaps over 1.2 eV, it missed the refractive index measured below the gap by 3% on average."}, "notes": ["Spin–orbit coupling, which is left out, splits a partly filled f shell, and may change the gap and this spectrum markedly.", "The onsets share the error of HSE06's gap. We have no test on such magnets, and in our tests on four magnetic dioxides of actinides HSE06 missed the measured gap by 0.3 eV on average.", "The remaining notes are on the crystal's structure and ground state.", "A partly filled 5f shell has several states in r²SCAN, and a calculation can end in one that is up to 0.1 eV per atom above the lowest, with another gap and another ranking of the magnetic orders. An order of the 5f electrons can distort a crystal far more here than it really does: in our tests it strained a cubic one by 3.5%.", "The ground state's moments on neptunium are the spins alone, without the orbital moments that spin–orbit coupling brings. The real moments on neptunium, and their order, may be quite different, or they may vanish.", "r²SCAN puts the filled 5f levels of neptunium too high and the empty ones too low, so the real gap may be much wider than r²SCAN's, as it was by 1.5 to 2 eV in our tests of three dioxides.", "With spin–orbit coupling a gap in r²SCAN is usually too narrow, so it needn't be nearer the real one than the gap without.", "r²SCAN can choose the wrong magnetic order, or give one to a crystal that really has none."], "caution": "Some of these results are doubtful; see the notes after them.", "values": {"refractive_index_at_long_wavelengths": 2.02, "electronic_permittivity": 4.08, "refractive_index_at_589_nm": 2.08, "refractive_index_at_589_nm_by_polarisation": {"at 30° from c": 1.9, "along b": 2.11, "at 36° from a": 2.21}, "birefringence_at_long_wavelengths": 0.295, "birefringence_at_589_nm": 0.312, "abbe_number": 22, "onset_of_direct_absorption_at_1_per_μm_eV": 3.02, "onset_above_band_gap_eV": 0.13, "onset_of_direct_absorption_at_10_per_μm_eV": 3.6, "direct_absorption_at_589_nm_per_μm": 0, "efficiency_of_an_ideal_solar_cell_0.5_μm_thick_by_direct_absorption_percent": 4.1}, "structure": {"cell": {"a": 4.688, "b": 11.619, "c": 9.464, "beta": 95.59}, "sites": [["Cd", "4a", 0, 0, 0], ["Np", "4e", 0, 0.319, 0.25], ["V", "4e", 0, 0.5878, 0.25], ["O", "8f", 0.158, 0.4914, 0.1436], ["O", "8f", 0.189, 0.1683, 0.6153], ["O", "8f", 0.231, 0.1584, 0.1503]], "relaxed_in": "r²SCAN", "starting_structure": "a calculated one from the Alexandria database"}, "ground_state": {"method": "r²SCAN", "program": "dft", "energy_above_hull_meV_per_atom": 77, "magnetic_order": "antiferromagnetic", "kind_of_order_is_decided_in_this_method": false}, "notes_on_the_results": {"notes": ["Every transition is moved up by 1.73 eV, which makes the least direct gap 2.95 eV, as in HSE06. The band gap in HSE06 is 2.89 eV, and without phonons nothing is absorbed between the two.", "The transition across r²SCAN's least direct gap is weak: its Kane energy 2|p|²/m is 0.02 eV, as a mean over polarisations. That is summed over the 2 transitions within about 0.03 eV of the lowest. No transition at that point up to 3.0 eV higher has a mean Kane energy of 1 eV.", "Some polarisation reaches 1 per μm at 2.97 eV, and at 3.94 eV all of them do, a spread of 0.98 eV. The first polarisation lies along b and the last perpendicular to the ab plane, 90° apart.", "Up to 10 eV, the mean ε₂, smoothed by 0.1 eV, has peaks of 0.91 at 3.6 eV, 0.54 at 4.9 eV, 5.4 at 8.5 eV and 5.4 at 9.5 eV.", "Sunlight (AM1.5G) offers 2.5 mA/cm² above the band gap of 2.89 eV, of which a film 500 nm thick on a mirror, with no reflection at its front, absorbs 1.7 by direct transitions. With only the radiative loss of a perfect absorber with that gap, a film's efficiency would be 4.1%. That is as uncertain as the absorption near the edge.", "The shift exceeds the gap that it corrects, so the strength of the absorption near the edge is uncertain. Where that absorption is strong, the index is uncertain too, even at long wavelengths. In a magnet one shift for all transitions is crude, and those within an ion's own shell, which colour many such crystals, are missing. With Np, spin–orbit coupling could lower the edge by anything from almost nothing to about 1.2 eV, and no value from this spectrum is corrected for that. If p, d or f levels of Np form a band edge, spin–orbit coupling mixes them, which can brighten a weak or forbidden transition, though not one that parity forbids, and can shrink the spread between polarisations. r²SCAN misplaces the f levels of Np, so the transitions from or to them are unreliable.", "The remaining notes are on the crystal's structure and ground state.", "The crystal's relaxation began in space group P-31c with 18 atoms in the primitive cell, and didn't keep that symmetry.", "The magnetic order is undecided, since a start with parallel spins from this structure ends lower.", "Against the structure on which the magnetic orders were first compared, the lowest one's relaxation strains the crystal by up to 22.4% and shifts atoms by up to 0.79 Å.", "Relaxed from the crystal's structure, a start with parallel spins ends as low or lower, so the magnetic order is in doubt.", "The magnetic order is in doubt, since the runs that ranked the orders may have filled the orbitals differently.", "The ground state's band edges weren't searched for again with spin–orbit coupling, so its gap with that may be too wide."]}, "run_times": {"this_property": ["HSE06 single point with band energies, 2 runs (36 atoms, 20 k-points, bands at 6 k-points, spin-polarised): 15 to 16 min each on 32 vCPUs (Intel Xeon).", "PBEsol+U single point, 2 runs (36 atoms, 6 k-points, spin-polarised): 43 to 55 s each on 4 vCPUs (Intel Xeon).", "PBEsol+U search for the lowest filling of the orbitals (36 atoms, 6 k-points, spin-polarised, light settings): 5.6 min on 4 vCPUs (Intel Xeon).", "r²SCAN single point with independent-particle optics, 2 runs (36 atoms, 96 k-points, spin-polarised): 2.4 min (1 k-point for the optics, 115 empty bands) and 61 min (177 empty bands, k·p interpolation between the k-points) on 16 vCPUs (Intel Xeon).", "Together these used 34 vCPU-hours."]}}